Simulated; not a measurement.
{"material": "amorphous SiO₂/largely crystalline HfO₂ with an oxide layer of 50% Lu and 50% Mg", "family": "dipole layers between amorphous silica and largely crystalline hafnia", "design": {"dopant": "Mg", "codopant": "Lu", "share": 50}, "added_cations_1e14_per_cm2": {"Lu": 3.63, "Mg": 3.63}, "method": "Learned potentials made this structure. NEP89 quenched the two films, and PET-MAD relaxed them, and then, with every mass set to 25 u, melted the middle of the stack at 5000 K, held it at 3200 K for 4.5 ps, cooled it to 1400 K in 9 ps and then to 100 K, and relaxed it. r²SCAN at 500 eV (PAW, Γ point, dipole correction) then relaxed it for up to 12 steps, towards 0.12 eV/Å. Atoms tagged 0 stayed where the potentials put them, and those tagged 2 moved as one body. The undoped stacks' and crystalline oxides' values were calculated beforehand in the DFT code, with the same PAW files. A threshold shift is the vacuum step of a blank, which is the same stack with a layer of HfO₂, less this stack's.", "check_against_measurements": "This method missed its check: for six elements, differences between mean shifts were 0.32 V off, where 0.25 was allowed and predicting no change gives 0.44. That supports a large change's direction, and not its size. The other quantities are unchecked. No measured shift was compared for Lu.", "limits": "There is no silicon channel, gate metal or fixed charge, and the layer was put at the interface by hand. The potentials have no explicit long-range electrostatics. PET-MAD's energies favour large dipoles more than r²SCAN's do, so it probably exaggerates differences between layers. The slab's free faces can set its gap. The melt's height is fixed by an assumed volume for each oxide, which the added thickness mostly repeats.", "note": "This is one small glass. Its step scatters from glass to glass by 0.6 to 1.2 V, depending on the layer, so only the mean of many is a prediction. A state's shares are as the DFT code divides it among the atoms, and another division would give other shares.", "zero_of_the_shifts": "The blank only adds HfO₂ to HfO₂, which should shift nothing, yet its vacuum step lies 0.26 ± 0.05 V from that of the stack with no layer, for an unknown cause. So the zero of these shifts is unsure by about that much, and those from the blank were mostly more negative than the measured ones.", "threshold_shift_of_all_cells_V": {"mean": -0.289, "standard_error": 0.077, "cells": 128, "mean_from_the_stack_with_no_layer": -0.025}, "r2SCAN": {"vacuum_step_hafnia_less_silica_eV": -0.461, "slab_gap_eV": 4.245, "highest_filled_state_shares": {"O": 0.95, "Si": 0.0, "Hf": 0.05, "Mg": 0.0, "Lu": 0.0}, "lowest_empty_state_shares": {"O": 0.6, "Si": 0.03, "Hf": 0.23, "Mg": 0.05, "Lu": 0.08}, "threshold_shift_V": -0.335, "largest_force_left_eV_per_angstrom": 0.113, "dopants": {"Lu": {"effective_coordination_number": 5.26, "oxygen_bond_angstrom": 2.199, "share_of_its_oxygens_on_Si": 0.42, "share_of_its_oxygens_on_Hf": 0.74}, "Mg": {"effective_coordination_number": 3.95, "oxygen_bond_angstrom": 2.032, "share_of_its_oxygens_on_Si": 0.38, "share_of_its_oxygens_on_Hf": 0.69}}, "Si_O_Si_bridges": 42, "oxygens_on_one_Si": 12, "O_O_bonds": 0}, "structure_from_the_learned_potentials": {"cell_angstrom": [10.5, 10.5, 29.0], "elements": "O Si O O Si O O O Si O O O Si Si O O Si O O Si Si Si O O O O O O O Si Si O O Si O Si Si O Si O O O O O O O Si O O Si O Si O Si O Si O O O Si O O O Si O O Si Si O O O O O O Hf O O Hf O Hf O Hf O O Hf O O O O O O Hf O O Hf Hf O O Hf O Hf O O O O O O Hf Hf Hf O Hf O Hf Hf O Hf O O O O Hf O O O Hf Hf O O Hf O O O Hf O O Hf O O O Hf O O O Mg Lu Lu O O Lu Lu Mg O O O O O O O Mg Mg O", "tags": "111010011110011110000000011011011100110100001000111110100110100100001011222122221211212122112121111122112111112221121122112212211222121112221221111111111111111111", "positions_angstrom": [[9.674, 9.476, 10.486], [10.44, 7.423, 15.748], [5.962, 6.158, 9.362], [5.727, 4.44, 7.558], [3.816, 7.438, 11.967], [9.86, 3.636, 6.158], [4.069, 10.345, 7.897], [7.784, 7.808, 10.735], [0.715, 0.748, 12.019], [6.912, 3.854, 9.924], [7.36, 7.327, 13.32], [3.89, 1.062, 5.554], [5.192, 7.603, 6.342], [6.007, 0.798, 11.283], [0.662, 5.184, 10.412], [3.102, 5.892, 9.451], [1.515, 6.291, 9.561], [2.062, 2.992, 5.907], [9.553, 6.292, 6.316], [6.739, 4.906, 8.716], [4.602, 10.347, 6.352], [10.162, 10.208, 6.784], [0.714, 2.523, 8.094], [4.682, 3.587, 5.47], [3.867, 2.398, 7.813], [4.362, 3.103, 19.274], [2.132, 1.444, 12.522], [0.279, 1.008, 5.987], [8.778, 2.082, 9.232], [8.54, 8.682, 9.605], [3.622, 2.554, 6.193], [1.107, 7.766, 10.121], [3.439, 3.55, 11.58], [8.412, 7.225, 12.122], [6.201, 0.14, 6.519], [4.479, 6.776, 9.186], [0.334, 8.588, 11.269], [1.346, 9.713, 11.903], [4.22, 1.172, 8.839], [3.103, 1.334, 10.013], [7.399, 4.626, 5.582], [4.439, 8.884, 5.644], [8.222, 4.952, 8.029], [5.248, 6.187, 5.548], [5.613, 1.051, 9.7], [1.017, 6.368, 8.024], [5.783, 4.693, 5.966], [9.318, 7.638, 8.652], [8.852, 5.704, 11.832], [10.103, 4.733, 11.574], [4.581, 1.119, 12.118], [3.307, 2.005, 11.482], [10.026, 0.699, 13.09], [8.778, 4.847, 6.483], [6.696, 10.067, 11.969], [7.301, 9.563, 7.022], [8.658, 9.953, 6.243], [0.501, 4.376, 12.859], [8.289, 5.724, 17.423], [10.303, 7.266, 7.408], [7.228, 1.92, 11.564], [10.142, 0.188, 8.338], [4.367, 7.405, 7.713], [8.03, 2.833, 10.456], [7.586, 9.566, 8.624], [0.325, 8.695, 6.754], [10.347, 1.604, 9.106], [0.586, 2.57, 6.479], [9.29, 3.385, 11.269], [6.732, 8.081, 6.619], [4.265, 8.572, 13.064], [4.329, 7.826, 10.455], [8.874, 9.539, 21.515], [5.375, 6.816, 21.715], [1.876, 8.291, 23.1], [3.514, 7.071, 15.795], [3.617, 1.895, 23.524], [0.122, 0.454, 21.994], [5.368, 4.287, 21.518], [0.122, 5.703, 22.001], [5.963, 8.453, 15.611], [5.377, 8.29, 23.105], [3.536, 5.838, 19.887], [0.953, 7.231, 17.051], [7.123, 0.452, 22.002], [2.569, 10.472, 14.981], [7.121, 1.892, 23.529], [7.177, 0.196, 19.936], [0.125, 9.586, 23.468], [1.873, 6.816, 21.712], [2.302, 4.453, 14.893], [5.217, 4.882, 19.466], [1.872, 1.567, 21.708], [9.895, 7.909, 12.417], [8.869, 3.039, 23.105], [2.021, 10.439, 19.055], [2.662, 8.457, 18.565], [2.282, 5.014, 17.868], [3.564, 5.116, 16.292], [7.029, 5.754, 19.89], [1.869, 3.038, 23.102], [7.128, 9.586, 23.478], [5.27, 5.194, 17.538], [1.984, 1.916, 18.385], [3.625, 7.146, 23.524], [1.077, 10.182, 17.147], [3.879, 0.336, 19.818], [4.85, 1.731, 17.866], [7.386, 9.381, 16.535], [5.584, 7.166, 14.186], [0.122, 1.891, 23.525], [3.623, 5.703, 21.999], [8.874, 6.817, 21.714], [2.212, 1.501, 16.367], [1.629, 6.686, 18.881], [8.872, 1.569, 21.712], [8.706, 6.631, 19.089], [9.155, 8.403, 16.029], [3.627, 9.588, 23.476], [0.126, 7.144, 23.529], [0.056, 5.756, 19.746], [8.985, 9.916, 19.295], [5.38, 9.537, 21.519], [5.373, 1.565, 21.715], [3.84, 2.743, 16.424], [8.876, 8.29, 23.102], [7.122, 5.702, 22.003], [7.467, 8.391, 18.519], [0.179, 0.342, 19.873], [3.622, 0.453, 21.998], [7.113, 4.334, 23.479], [1.879, 9.538, 21.515], [6.056, 0.083, 17.548], [5.369, 3.04, 23.104], [10.019, 8.184, 19.146], [6.549, 2.795, 17.284], [2.51, 8.822, 16.35], [8.864, 4.289, 21.521], [7.127, 7.142, 23.53], [1.87, 4.287, 21.518], [7.023, 4.593, 16.405], [0.115, 4.334, 23.475], [3.618, 4.338, 23.476], [5.677, 5.348, 15.075], [8.054, 0.452, 13.052], [10.222, 10.378, 15.392], [2.628, 4.986, 12.848], [0.461, 1.429, 10.58], [2.29, 6.962, 12.152], [5.594, 9.455, 19.364], [10.484, 4.029, 14.905], [3.255, 10.221, 13.207], [3.515, 0.103, 17.304], [0.421, 1.982, 15.636], [10.08, 6.036, 15.109], [4.593, 6.139, 12.63], [8.428, 3.503, 15.477], [8.003, 0.287, 15.043], [8.846, 0.271, 17.461], [8.062, 1.8, 16.435], [2.355, 3.542, 19.448], [0.926, 8.505, 14.974]]}, "structure_after_r2SCAN": {"cell_angstrom": [10.5, 10.5, 29.0], "elements": "O Si O O Si O O O Si O O O Si Si O O Si O O Si Si Si O O O O O O O Si Si O O Si O Si Si O Si O O O O O O O Si O O Si O Si O Si O Si O O O Si O O O Si O O Si Si O O O O O O Hf O O Hf O Hf O Hf O O Hf O O O O O O Hf O O Hf Hf O O Hf O Hf O O O O O O Hf Hf Hf O Hf O Hf Hf O Hf O O O O Hf O O O Hf Hf O O Hf O O O Hf O O Hf O O O Hf O O O Mg Lu Lu O O Lu Lu Mg O O O O O O O Mg Mg O", "tags": "111010011110011110000000011011011100110100001000111110100110100100001011222122221211212122112121111122112111112221121122112212211222121112221221111111111111111111", "positions_angstrom": [[9.704, 9.527, 10.452], [11.035, 7.924, 15.664], [5.967, 6.164, 9.343], [5.727, 4.44, 7.558], [3.995, 7.567, 11.949], [9.86, 3.636, 6.158], [4.069, 10.345, 7.897], [7.896, 7.78, 10.773], [0.843, 0.86, 11.978], [6.948, 3.897, 9.946], [7.585, 7.6, 13.402], [3.89, 1.062, 5.554], [5.192, 7.603, 6.342], [6.117, 0.87, 11.239], [0.671, 5.316, 10.452], [3.111, 5.91, 9.461], [1.539, 6.36, 9.558], [2.062, 2.992, 5.907], [9.553, 6.292, 6.316], [6.739, 4.906, 8.716], [4.602, 10.347, 6.352], [10.162, 10.208, 6.784], [0.714, 2.523, 8.094], [4.682, 3.587, 5.47], [3.867, 2.398, 7.813], [4.908, 3.755, 19.263], [2.248, 1.564, 12.476], [0.279, 1.008, 5.987], [8.799, 2.115, 9.261], [8.56, 8.693, 9.616], [3.622, 2.554, 6.193], [1.201, 7.87, 10.055], [3.592, 3.644, 11.503], [8.572, 7.322, 12.193], [6.201, 0.14, 6.519], [4.479, 6.776, 9.186], [0.43, 8.699, 11.197], [1.449, 9.833, 11.792], [4.22, 1.172, 8.839], [3.137, 1.36, 10.024], [7.399, 4.626, 5.582], [4.439, 8.884, 5.644], [8.222, 4.952, 8.029], [5.248, 6.187, 5.548], [5.647, 1.089, 9.666], [1.017, 6.368, 8.024], [5.783, 4.693, 5.966], [9.318, 7.638, 8.652], [8.972, 5.765, 12.08], [10.204, 4.82, 11.669], [4.704, 1.219, 12.073], [3.432, 2.1, 11.444], [10.199, 0.842, 13.078], [8.778, 4.847, 6.483], [6.849, 10.149, 11.905], [7.301, 9.563, 7.022], [8.658, 9.953, 6.243], [0.705, 4.462, 12.881], [8.866, 6.251, 17.28], [10.303, 7.266, 7.408], [7.31, 2.008, 11.567], [10.142, 0.188, 8.338], [4.367, 7.405, 7.713], [8.109, 2.927, 10.479], [7.586, 9.566, 8.624], [0.325, 8.695, 6.754], [10.347, 1.604, 9.106], [0.586, 2.57, 6.479], [9.376, 3.507, 11.258], [6.732, 8.081, 6.619], [4.444, 8.769, 12.962], [4.416, 7.885, 10.398], [9.597, 10.29, 21.378], [6.098, 7.567, 21.577], [2.599, 9.041, 22.963], [4.021, 7.458, 15.624], [4.34, 2.645, 23.386], [0.845, 1.204, 21.856], [6.091, 5.037, 21.38], [0.845, 6.453, 21.864], [6.391, 8.803, 15.612], [6.1, 9.04, 22.967], [4.294, 6.559, 19.746], [1.563, 7.774, 16.975], [7.846, 1.203, 21.864], [3.283, 10.912, 14.908], [7.844, 2.642, 23.392], [7.87, 0.876, 19.792], [0.848, 10.336, 23.33], [2.596, 7.566, 21.575], [2.735, 4.72, 14.884], [5.9, 5.471, 19.328], [2.594, 2.317, 21.571], [10.074, 7.995, 12.375], [9.592, 3.789, 22.968], [2.686, 10.982, 18.946], [3.293, 9.011, 18.456], [2.912, 5.491, 17.822], [4.123, 5.456, 16.17], [7.712, 6.42, 19.759], [2.592, 3.788, 22.964], [7.851, 10.336, 23.34], [5.814, 5.865, 17.426], [2.757, 2.452, 18.234], [4.347, 7.897, 23.386], [1.7, 10.729, 17.05], [4.583, 1.002, 19.665], [5.308, 2.274, 17.934], [7.86, 9.758, 16.429], [5.76, 7.508, 14.227], [0.844, 2.642, 23.388], [4.346, 6.453, 21.862], [9.597, 7.567, 21.576], [2.849, 1.974, 16.181], [2.379, 7.196, 18.777], [9.595, 2.32, 21.574], [9.358, 7.237, 18.906], [9.683, 8.823, 15.961], [4.35, 10.339, 23.338], [0.849, 7.894, 23.391], [0.739, 6.432, 19.619], [9.678, 10.582, 19.162], [6.103, 10.287, 21.382], [6.096, 2.316, 21.578], [4.478, 3.26, 16.35], [9.599, 9.04, 22.964], [7.845, 6.452, 21.865], [8.048, 8.971, 18.428], [0.861, 1.039, 19.72], [4.345, 1.203, 21.861], [7.835, 5.085, 23.341], [2.602, 10.288, 21.377], [6.702, 0.738, 17.399], [6.092, 3.791, 22.966], [10.595, 8.85, 19.015], [7.027, 3.463, 17.477], [3.092, 9.328, 16.279], [9.586, 5.039, 21.383], [7.85, 7.893, 23.392], [2.592, 5.038, 21.381], [7.521, 5.1, 16.366], [0.838, 5.085, 23.337], [4.341, 5.088, 23.338], [6.048, 5.649, 15.002], [8.22, 0.553, 13.031], [10.625, 10.917, 15.41], [2.874, 5.122, 12.808], [0.515, 1.508, 10.55], [2.47, 7.083, 12.112], [6.321, 10.076, 19.274], [10.864, 4.417, 14.99], [3.396, 10.362, 13.104], [4.127, 0.595, 17.219], [1.034, 2.399, 15.486], [10.773, 6.507, 15.029], [4.803, 6.326, 12.664], [8.842, 3.844, 15.532], [8.316, 0.659, 14.999], [9.448, 0.781, 17.282], [8.214, 2.159, 16.513], [2.945, 4.063, 19.396], [1.459, 9.074, 14.899]]}, "run_times": ["melt and quench of 2 cells with the learned potential PET-MAD, 64 runs (162 atoms): 2,270 to 4,951 s each on 4 vCPUs (AMD EPYC, Intel Xeon).", "r²SCAN relaxation, 128 runs (162 atoms): 87 to 965 s each on 16 vCPUs (AMD EPYC, Intel Xeon).", "HSE06 single point, 4 runs (162 atoms): 624 to 1,263 s each on 16 vCPUs (AMD EPYC, Intel Xeon)."]}